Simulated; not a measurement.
{"formula": "HfTe2", "space_group": "P-3m1", "property": "relaxed structure and ground state", "method": {"name": "HSEsol", "program": "dft", "in_general": "The crystal is relaxed with density functional theory in a plane-wave PAW code, using HSEsol, a hybrid of PBEsol with a quarter of exact exchange at short range, with spin. DFT starts from a learned potential's guess (PET-MAD or PET-OMat) where that lies near the starting structure, and from the starting structure too where the guess goes far. A few collinear magnetic orders are tried wherever a moment survives, and the relaxation keeps the starting symmetry unless such an order lowers it. All this is at 0 K, for perfectly ordered crystals, without zero-point energy, spin–orbit coupling, a Hubbard U or long-range dispersion forces. Here r²SCAN relaxes each crystal first and searches its magnetic orders. HSEsol then relaxes it again on a coarser k-mesh, and its energy is corrected to the usual mesh by the change that r²SCAN shows between the two. In HSE06, where we tested it, that leaves an error of about 2 meV per atom in an insulator, and up to 20 in a metal. Where both functionals give a crystal no moments and a gap of over 0.15 eV, and r²SCAN shows that the coarser mesh displaces its structure, that is corrected in the same way.", "caveats": ["HSEsol keeps HSE06's screening length, which HSE06's authors chose partly by its agreement with 13 solids' measured band gaps."]}, "notes": ["HSEsol began from r²SCAN's result, and ran on a coarser k-mesh. Its energy is corrected to the usual mesh by the change that r²SCAN shows between the two, which in a metal leaves it uncertain by 5 to 20 meV per atom."], "structure": {"cell": {"a": 3.938, "c": 6.72}, "sites": [["Hf", "1a", 0, 0, 0], ["Te", "2d", "1/3", "2/3", 0.2595]], "relaxed_in": "HSEsol", "starting_structure": "a calculated one from the Materials Project", "before_relaxation": {"space_group": "P-3m1", "cell": {"a": 3.992, "c": 7.032}, "sites": [["Hf", "1a", 0, 0, 0], ["Te", "2d", "1/3", "2/3", 0.2473]]}}, "values": {"volume_Å3_per_atom": 30.08, "density_g_per_cm3": 7.98, "formation_energy_eV_per_atom": -0.996, "band_gap_eV": 0.0, "magnetic_order": "none"}, "notes_on_the_results": {"notes": ["Relaxed HfTe₂: space group P-3m1, 3 atoms in the primitive cell, 30.08 Å³ per atom, 7.98 g/cm³", "Neighbours: Hf has 6 Te at 2.87 Å [HfTe₆ octahedron, angles 87 to 93°]. Te has 3 Hf at 2.87 Å. The shortest Hf–Hf distance is 3.94 Å.", "The strongest bonds, judged by their lengths, form layers, and the shortest contact between those is Te–Te at 3.95 Å.", "Formation energy: −0.996 eV per atom, from hcp Hf (space group P6_3/mmc) and trigonal Te (space group P3_121).", "Magnetism: no moments. No lower state with moments came from a search in r²SCAN.", "r²SCAN had relaxed the crystal to 32.53 Å³ per atom.", "Band gap (HSEsol): none, so it is a metal."]}, "run_times": {"this_calculation": ["r²SCAN single point, 6 runs (3 atoms): from 3 s (288 k-points) to 11 s (2,890 k-points) on 4 vCPUs (AMD EPYC), summing to 40 s.", "r²SCAN relaxation (3 atoms, 450 k-points, 8 steps): 16 s on 4 vCPUs (AMD EPYC).", "r²SCAN relaxation (3 atoms, 2,890 k-points, 4 steps): 13 s on 16 vCPUs (AMD EPYC).", "HSEsol relaxation (3 atoms, 288 k-points, 7 steps): 3.6 min on 16 vCPUs (AMD EPYC).", "Together these used 65 vCPU-minutes."]}}